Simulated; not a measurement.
{"material": "amorphous La₄₄Zr₃₂Al₂₄ oxynitride with 27% N", "family": "amorphous high-κ oxides", "design": {"base": "La", "second": "Zr", "second_percent": 32, "third": "Al", "third_percent": 24, "fourth": null, "fourth_percent": 0, "nitrogen": 27}, "nominal_atomic_percent": {"Al": 9.75, "La": 17.87, "N": 16.04, "O": 43.36, "Zr": 12.99}, "method": "One cell of this glass, which learned potentials quenched from the melt and DFT then relaxed. One cell's values scatter about the glass's. Springs kept the hot anions from pairing. So fast a quench leaves more disorder than a real glass has, and the composition may really crystallise or unmix. VASP then calculated the cells in r²SCAN+rVV10 at one k-point, without spin. A cell counts as relaxed if no force is over 0.15 eV/Å. A learned potential proposes how the ions follow a strain or a field, and directions in which it slides are pinned. That can leave one cell's modulus a fifth too high. The moduli are Voigt's averages, an upper bound. Neighbours are counted within 1.32 times the cation's usual distance to its three nearest anions, and their means are over the cations. The mean bond length averages each kind of bond's median. The formation energy is from the elements' crystals and molecules, whose runs had their own cutoff and k-meshes, with no correction. The electrons' responses are plain r²SCAN's. The spectrum is of independent electrons on a finer mesh, with the empty bands raised by HSE06's shift. Tauc's line is fitted where α is 30,000 to 200,000 per cm, and no gap is given where it ends well below the cells' lowest transitions. The index is at 633 nm, from ε∞ in a finite field, with that spectrum's dispersion.", "check_against_measurements": {"summary": "Against measurements on dense films and bulk glasses of oxides and oxynitrides, this method's mean error, and its root-mean-square error in a change, were: density 1% low and 5% (45 cases); Young's modulus 18% low and 21% (29 cases); index 1% high and 3% (34 cases); dielectric constant κ 3% low and 37% (76 cases); Tauc gap 13% low and 23% (31 cases, and 1 with no value). Over amorphous materials of all sorts, they were 1% high and 2% for 50 bond lengths, and 1% high and 13% for 53 coordination numbers. No formation energy or thermal conductivity was compared.", "properties": {"density": {"bar": "met", "least_change_taken_as_resolved": "12%"}, "Young's modulus": {"bar": "missed, with an error in a change of 21% (23% among films), against a bar of 11% and 64% for predicting no change", "least_change_taken_as_resolved": "26%"}, "refractive index": {"bar": "missed, with an error in a change of 4.1% among films, against a bar of 3.5% and 19% for predicting no change", "least_change_taken_as_resolved": "7%"}, "dielectric constant κ": {"bar": "missed, with an error in a change of 37% (45% among films), against a bar of 15% and 90% for predicting no change", "least_change_taken_as_resolved": "57%"}, "Tauc gap": {"bar": "missed, with an error in a change of 23%, against a bar of 9% and 39% for predicting no change", "least_change_taken_as_resolved": "26%"}, "mean bond length": {"bar": "missed, with an error in a change of 2.7% among films, against a bar of 2% and 22% for predicting no change", "least_change_taken_as_resolved": "4%"}, "mean coordination number": {"bar": "missed, with an error in a change of 13% (15% among films), against a bar of 10% and 69% for predicting no change", "least_change_taken_as_resolved": "17%"}}}, "known_limit": "In the comparison with measurements, five of nine films with much La or Zr had a calculated κ of 1.6 to 1.8 times the measured one, though two of LaLuO₃ had a third too little. So a rise in κ that comes from adding either may not be real.", "atoms_in_the_cell": {"Al": 10, "La": 18, "N": 16, "O": 44, "Zr": 13}, "density_g_per_cm3": 5.381, "youngs_modulus_gpa": 100.201, "mean_coordination": 5.659, "mean_bond_length_angstrom": 2.244, "formation_energy_ev_per_atom": -3.012, "static_dielectric_constant": 21.959, "refractive_index": 2.197, "tauc_gap_ev": 3.738, "bulk_modulus_gpa": 99.279, "shear_modulus_gpa": 37.619, "electronic_dielectric_constant": 4.594, "hse06_gap_between_levels_at_gamma_ev": 3.625, "failures": [], "structure_from_the_learned_potential": {"cubic_cell_side_angstrom": 11.494, "positions_angstrom": {"Al": [[11.026, 2.095, 4.653], [10.014, 0.679, 9.424], [7.764, 2.761, 8.582], [4.837, 6.992, 4.953], [3.956, 8.61, 10.183], [6.597, 9.774, 5.418], [8.845, 8.248, 6.255], [6.21, 7.959, 8.135], [3.224, 3.417, 0.008], [0.418, 8.026, 7.194]], "La": [[7.842, 2.019, 5.393], [2.779, 7.08, 1.4], [11.037, 11.114, 6.725], [0.559, 9.57, 10.324], [1.453, 10.444, 3.628], [3.361, 0.342, 11.306], [5.37, 4.333, 2.778], [6.769, 1.792, 0.012], [5.32, 5.477, 10.305], [6.77, 11.088, 8.487], [6.781, 5.265, 6.947], [4.37, 0.697, 5.107], [8.343, 6.5, 11.285], [7.639, 7.248, 3.458], [0.947, 5.758, 10.068], [3.154, 9.661, 7.366], [5.348, 9.964, 2.242], [10.55, 4.907, 7.028]], "N": [[1.4, 4.539, 3.656], [6.782, 11.436, 4.406], [8.959, 2.106, 9.805], [0.582, 2.573, 6.16], [2.082, 7.732, 6.379], [3.29, 6.969, 9.558], [1.17, 7.969, 3.022], [6.979, 6.627, 9.117], [6.495, 1.887, 7.423], [8.378, 9.124, 4.741], [4.702, 4.675, 8.127], [9.822, 3.577, 4.325], [9.783, 0.689, 4.9], [0.4, 1.516, 3.039], [8.952, 0.843, 1.632], [10.508, 10.097, 2.308]], "O": [[11.422, 6.172, 5.25], [8.416, 3.659, 0.64], [6.093, 5.759, 4.601], [2.204, 4.777, 0.502], [7.651, 9.485, 2.043], [0.841, 9.519, 8.088], [8.551, 3.725, 7.33], [10.179, 5.392, 10.704], [1.827, 4.623, 7.472], [2.737, 2.222, 1.183], [0.207, 0.899, 8.74], [4.208, 8.682, 0.44], [7.164, 2.986, 3.173], [9.789, 6.677, 2.521], [5.698, 8.515, 4.466], [2.931, 2.768, 9.87], [10.763, 4.069, 1.759], [11.468, 3.702, 9.173], [5.046, 7.271, 6.817], [6.547, 3.481, 9.667], [9.217, 11.274, 8.148], [0.783, 7.642, 0.228], [4.898, 3.722, 0.465], [2.07, 11.013, 5.787], [9.599, 8.483, 0.063], [10.483, 8.759, 6.506], [7.422, 10.987, 10.754], [5.226, 0.387, 1.071], [2.856, 9.972, 9.852], [3.239, 2.202, 7.07], [8.638, 6.507, 6.11], [3.437, 5.515, 5.499], [0.088, 2.199, 0.249], [6.603, 6.148, 1.465], [3.734, 6.974, 3.506], [7.348, 8.934, 7.124], [11.415, 6.76, 8.288], [5.13, 1.005, 9.753], [5.253, 10.481, 6.519], [1.337, 10.849, 0.793], [3.897, 2.897, 4.318], [10.367, 11.171, 10.871], [5.27, 9.109, 9.078], [3.579, 10.9, 3.35]], "Zr": [[8.724, 10.308, 0.528], [11.161, 0.444, 1.324], [1.326, 2.536, 8.135], [1.151, 3.151, 2.024], [3.312, 6.064, 7.606], [2.425, 3.675, 5.411], [9.013, 2.799, 2.364], [10.981, 8.18, 1.809], [8.73, 10.791, 3.652], [1.841, 6.754, 4.615], [10.826, 5.159, 3.573], [10.145, 3.382, 10.915], [4.781, 2.598, 8.44]]}}, "structure_relaxed_by_dft": {"cubic_cell_side_angstrom": 11.465, "positions_angstrom": {"Al": [[11.003, 2.098, 4.651], [9.98, 0.665, 9.402], [7.739, 2.74, 8.549], [4.806, 6.947, 4.955], [3.94, 8.603, 10.156], [6.577, 9.743, 5.414], [8.83, 8.234, 6.24], [6.192, 7.941, 8.123], [3.207, 3.385, 11.465], [0.426, 8.002, 7.135]], "La": [[7.819, 2.017, 5.362], [2.785, 7.057, 1.369], [11.035, 11.098, 6.71], [0.53, 9.53, 10.281], [1.442, 10.41, 3.627], [3.377, 0.284, 11.327], [5.328, 4.335, 2.783], [6.743, 1.789, 0.036], [5.3, 5.463, 10.296], [6.752, 11.064, 8.468], [6.777, 5.256, 6.952], [4.365, 0.698, 5.075], [8.317, 6.508, 11.275], [7.608, 7.221, 3.469], [0.941, 5.735, 10.04], [3.152, 9.654, 7.345], [5.347, 9.884, 2.26], [10.528, 4.876, 6.998]], "N": [[1.412, 4.533, 3.664], [6.767, 11.404, 4.396], [8.916, 2.085, 9.777], [0.582, 2.562, 6.152], [2.094, 7.743, 6.327], [3.285, 6.946, 9.563], [1.167, 7.957, 3.003], [6.961, 6.612, 9.117], [6.464, 1.885, 7.383], [8.329, 9.095, 4.731], [4.68, 4.676, 8.11], [9.805, 3.578, 4.331], [9.76, 0.683, 4.881], [0.379, 1.534, 3.027], [8.915, 0.836, 1.63], [10.482, 10.081, 2.302]], "O": [[11.408, 6.183, 5.24], [8.397, 3.653, 0.631], [6.085, 5.727, 4.61], [2.215, 4.764, 0.499], [7.638, 9.42, 2.029], [0.83, 9.485, 8.055], [8.536, 3.703, 7.309], [10.123, 5.385, 10.639], [1.837, 4.605, 7.435], [2.709, 2.196, 1.172], [0.201, 0.891, 8.728], [4.178, 8.705, 0.44], [7.151, 2.989, 3.143], [9.74, 6.668, 2.505], [5.657, 8.484, 4.473], [2.901, 2.777, 9.823], [10.745, 4.102, 1.76], [11.437, 3.695, 9.129], [5.033, 7.256, 6.822], [6.519, 3.462, 9.618], [9.19, 11.228, 8.126], [0.782, 7.602, 0.207], [4.883, 3.687, 0.452], [2.06, 11.008, 5.778], [9.599, 8.481, 0.046], [10.474, 8.753, 6.443], [7.396, 10.945, 10.73], [5.248, 0.354, 1.097], [2.832, 9.952, 9.813], [3.245, 2.18, 7.047], [8.628, 6.491, 6.096], [3.456, 5.533, 5.489], [0.059, 2.213, 0.247], [6.551, 6.146, 1.474], [3.754, 6.922, 3.457], [7.338, 8.904, 7.12], [11.423, 6.749, 8.252], [5.091, 0.985, 9.731], [5.245, 10.454, 6.509], [1.33, 10.808, 0.8], [3.939, 2.924, 4.34], [10.341, 11.148, 10.848], [5.252, 9.093, 9.059], [3.57, 10.852, 3.338]], "Zr": [[8.702, 10.297, 0.535], [11.15, 0.452, 1.319], [1.328, 2.515, 8.13], [1.151, 3.172, 2.022], [3.307, 6.073, 7.603], [2.446, 3.676, 5.44], [9.005, 2.797, 2.356], [10.95, 8.158, 1.794], [8.704, 10.761, 3.661], [1.841, 6.735, 4.576], [10.788, 5.167, 3.57], [10.1, 3.383, 10.858], [4.774, 2.581, 8.426]]}}, "run_times": ["melt and quench on the learned potential PET-MAD-S 1.6 (with VASP's single points, to correct its pressure), 6 runs (96 to 101 atoms): 5,329 to 7,775 s each on 4 vCPUs (AMD EPYC).", "r²SCAN+rVV10 relaxation in VASP, 6 runs (96 to 101 atoms): 376 to 2,618 s each on 16 vCPUs (AMD EPYC, Intel Xeon).", "r²SCAN response to a field in VASP, 4 runs (96 to 101 atoms): 1,990 to 3,060 s each on 16 vCPUs (AMD EPYC, Intel Xeon).", "r²SCAN+rVV10 force constants in VASP, 4 runs (96 to 101 atoms): 588 to 921 s each on 16 vCPUs (AMD EPYC, Intel Xeon).", "r²SCAN+rVV10 elastic constants in VASP, 6 runs (96 to 101 atoms): 1,034 to 1,710 s each on 16 vCPUs (AMD EPYC, Intel Xeon).", "HSE06 levels in VASP, 4 runs (96 to 101 atoms): 335 to 562 s each on 16 vCPUs (AMD EPYC, Intel Xeon).", "r²SCAN optical spectrum in VASP, 4 runs (96 to 101 atoms): 935 to 1,139 s each on 16 vCPUs (AMD EPYC, Intel Xeon)."]}